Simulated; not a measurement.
{"formula": "Mg4V2O9", "space_group": "P-3c1", "property": "refractive index and optical absorption", "method": {"name": "r²SCAN by independent particles, moved to HSE06's gap, without excitons, local fields, phonons or spin–orbit coupling", "program": "dft", "known_error": "In our tests on 54 crystals with direct gaps over 1.2 eV, it missed the refractive index measured below the gap by 3% on average, while Abbe numbers were about a quarter too high, and absorption near the edge was often only half the measured."}, "notes": ["The onsets share the error of HSE06's gap. In our tests on 25 oxides of early transition metals to which it gave 2 to 4 eV, HSE06 missed the measured gap, mostly an edge of absorption, by 0.4 eV on average, and was usually too wide.", "The remaining notes are on the crystal's structure and ground state.", "In our tests on thirteen oxides of pentavalent V, the gap in r²SCAN was from 13% narrower than the measured one to 30% wider, and more often wider."], "structure": {"cell": {"a": 5.027, "c": 13.582}, "sites": [["Mg", "4d", "1/3", "2/3", 0.0201], ["Mg", "4d", "1/3", "2/3", 0.3073], ["V", "4c", 0, 0, 0.1448], ["O", "6f", 0.2824, 0, 0.25], ["O", "12g", 0.0303, 0.3304, 0.9133]], "relaxed_in": "r²SCAN", "starting_structure": "a calculated one from the Alexandria database"}, "values": {"refractive_index_at_long_wavelengths": 2.18, "electronic_permittivity": 4.74, "refractive_index_at_589_nm": 2.28, "refractive_index_at_589_nm_by_polarisation": {"across c": 2.31, "along c": 2.22}, "birefringence_at_long_wavelengths": 0.073, "birefringence_at_589_nm": 0.085, "abbe_number": 15, "onset_of_direct_absorption_at_1_per_μm_eV": 3.61, "onset_above_band_gap_eV": 0.1, "onset_of_direct_absorption_at_10_per_μm_eV": 4.01, "direct_absorption_at_589_nm_per_μm": 0, "efficiency_of_an_ideal_solar_cell_0.5_μm_thick_by_direct_absorption_percent": 0.8}, "ground_state": {"method": "r²SCAN", "program": "dft", "energy_above_hull_meV_per_atom": 70, "magnetic_order": "none"}, "notes_on_the_results": {"notes": ["Every transition is moved up by 1.20 eV, which makes the least direct gap 3.57 eV, as in HSE06. The band gap in HSE06 is 3.51 eV, and without phonons nothing is absorbed between the two.", "The transition across r²SCAN's least direct gap, at K, is forbidden or nearly so: its Kane energy 2|p|²/m is under 0.01 eV. The first transition at that point whose mean Kane energy is 1 eV or more lies 1.65 eV higher.", "The polarisations' onsets lie close together: their spread, from where one reaches 1 per μm to where all do, is 0.07 eV.", "Up to 11 eV, the mean ε₂, smoothed, has peaks of 6.5 at 4.5 eV and 7.9 at 7.2 eV."]}, "run_times": {"this_property": ["HSE06 single point with band energies (30 atoms, 36 k-points, bands at 5 k-points): 2.0 min on 16 vCPUs (Intel Xeon).", "r²SCAN single point with independent-particle optics, 2 runs (30 atoms, 72 k-points): 26 s (1 k-point for the optics, 60 empty bands) and 21 min (93 empty bands) on 4 vCPUs (AMD EPYC).", "Together these used 1.9 vCPU-hours."]}}